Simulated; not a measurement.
{"formula": "Mg3Au2Bi", "space_group": "P4/mmm", "property": "orbital make-up of the electronic states", "method": {"name": "r²SCAN, with Löwdin's projections of the states", "program": "our DFT code", "known_error": "In our tests on 61 crystals, our DFT code and VASP agreed within 0.05 eV on a centre and 1 point on a share nine times in ten, but another choice of orbitals often changes a share by 10 to 60% of itself, and typically moves a centre by 0.1 eV, or by 0.3 for an early metal's d and 0.7 for a metal's p."}, "notes": ["Our DFT code projects the states on free atoms' orbitals, made orthogonal by Löwdin's method, and our own script averages over energy, so counts and shares are approximate.", "A shell's centre is the mean energy of the middle 80% of its filled states, over all its element's atoms, and its marks are the means around their 10% and 90% points. Its count includes its share of the bonds, so a formally empty shell has one too.", "Energies are from the Fermi level, and states are counted down to −12 eV, or −17 for Bi 6s and Bi 6p. A shell may have gaps between its marks, so its centre is a mean and needn't be a level. Weight in a distant band can pull a mark far out, and the centre too.", "Densities of states are of both spins, and are converged to about 5%, except beside narrow peaks and in dips. Those at the Fermi level are averaged over about 0.1 eV, so beside a steep edge they take in its tail.", "These states are calculated without spin–orbit coupling, which would split Au 5d and Bi 6p."], "caution": "Some of these results are doubtful; see the notes after them.", "values": {"filled_shells": {"Au 5d": {"electrons_per_atom": 9.8, "centre_eV": -5.13, "lower_mark_eV": -6.1, "upper_mark_eV": -4.1}, "Bi 6s": {"electrons_per_atom": 1.9, "centre_eV": -11.09, "lower_mark_eV": -12.7, "upper_mark_eV": -5.9}, "Bi 6p": {"electrons_per_atom": 3.8, "centre_eV": -3.04, "lower_mark_eV": -6.3, "upper_mark_eV": -0.7}}, "states_at_the_fermi_level_per_eV_per_atom": 0.3, "mean_states_per_eV_per_atom_in_ranges_from_the_fermi_level": {"−1.5 to 0 eV": 0.31, "−0.3 to 0 eV": 0.31, "0 to 0.3 eV": 0.29, "0 to 1.5 eV": 0.32}, "shares_at_the_fermi_level_percent": {"Bi 6p": 26, "Au 5d": 4, "Bi 6s": 2, "the rest": 67}, "states_at_the_fermi_level_per_eV_per_atom_of_its_element": {"Au 5d": 0.04, "Bi 6s": 0.033, "Bi 6p": 0.47}}, "structure": {"cell": {"a": 3.326, "c": 11.161}, "sites": [["Mg", "1a", 0, 0, 0], ["Mg", "2g", 0, 0, 0.2826], ["Au", "2h", 0.5, 0.5, 0.1432], ["Bi", "1d", 0.5, 0.5, 0.5]], "relaxed_in": "r²SCAN", "starting_structure": "a calculated one from the Alexandria database"}, "ground_state": {"method": "r²SCAN", "program": "our DFT code", "energy_above_hull_meV_per_atom": 62, "magnetic_order": "none"}, "notes_on_the_results": {"notes": ["Within 1.5 eV of the Fermi level the density of states, per eV and atom and averaged over about 0.1 eV, is highest (0.38) at +1.40 eV. Within 1.5 eV of the Fermi level it is lowest (0.27) at the lower end of that range.", "The rest of the states lies in shells that aren't named, such as most elements' outer s, or in no orbital, as between the atoms. At the Fermi level it is so large that the named shells are a poor description. Most metals' empty p shells aren't projected on, so their neighbours' counts and shares take in part of that weight."]}, "run_times": {"this_property": ["Our DFT code, r²SCAN single point with density of states (6 atoms, 484 k-points, 2,400-point k-mesh for the density of states): 38 s on 4 vCPUs (AMD EPYC)."]}}